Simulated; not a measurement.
{"formula": "C5H8ClN5O6", "space_group": "P-1", "property": "band gap", "method": {"name": "HSE06, without phonons or spin–orbit coupling, but for the values that name the coupling", "program": "dft", "known_error": ""}, "notes": ["Coordinates of k are in the reciprocal axes of the conventional cell."], "structure": {"cell": {"a": 4.772, "b": 9.715, "c": 9.907, "alpha": 99.76, "beta": 96.39, "gamma": 90.96}, "sites": [["C", "2i", 0.0029, 0.4315, 0.1968], ["C", "2i", 0.0728, 0.2698, 0.5345], ["C", "2i", 0.1012, 0.2557, 0.0386], ["C", "2i", 0.1218, 0.4966, 0.6895], ["C", "2i", 0.2205, 0.479, 0.1288], ["H", "2i", 0.0517, 0.9126, 0.5924], ["H", "2i", 0.0961, 0.1549, 0.9735], ["H", "2i", 0.1486, 0.6675, 0.2998], ["H", "2i", 0.21, 0.7709, 0.837], ["H", "2i", 0.2461, 0.8686, 0.4538], ["H", "2i", 0.3335, 0.2367, 0.3821], ["H", "2i", 0.3851, 0.394, 0.498], ["H", "2i", 0.4194, 0.3655, 0.9604], ["O", "2i", 0.0842, 0.99, 0.2257], ["O", "2i", 0.3036, 0.5486, 0.6317], ["O", "2i", 0.3447, 0.5967, 0.1462], ["O", "2i", 0.4444, 0.8998, 0.0932], ["O", "2i", 0.4867, 0.0765, 0.663], ["O", "2i", 0.4975, 0.875, 0.7682], ["N", "2i", 0.0104, 0.3598, 0.6469], ["N", "2i", 0.0611, 0.7071, 0.8632], ["N", "2i", 0.0821, 0.8471, 0.5047], ["N", "2i", 0.274, 0.3633, 0.0311], ["N", "2i", 0.2856, 0.2991, 0.4687], ["Cl", "2i", 0.3874, 0.9827, 0.2203]], "relaxed_in": "r²SCAN+rVV10", "starting_structure": "a measured one from the Crystallography Open Database"}, "values": {"band_gap_eV": 3.65, "gap_type": "direct", "valence_top_at": "zone-boundary point k = (0.5, 0, 0)", "conduction_bottom_at": "zone-boundary point k = (0.5, 0, 0)", "least_direct_gap_eV": 3.65, "band_gap_with_spin_orbit_eV": 3.65}, "ground_state": {"method": "r²SCAN+rVV10", "program": "dft", "energy_above_hull_meV_per_atom": 415, "band_gap_eV": 2.89, "magnetic_order": "none"}, "notes_on_the_results": {"notes": ["The valence bands are as high at the zone-boundary point k = (0.5, −0.5, 0), to within 0.01 eV.", "The conduction bands are as low at a point near k = (0.42, −0.05, 0.05), to within 0.01 eV.", "Spin–orbit coupling doesn't change the gap in r²SCAN on this structure, and so is taken not to change HSE06's."]}, "run_times": {"this_property": ["HSE06 single point with band energies (50 atoms, 30 k-points, bands at 7 k-points): 37 s on 32 vCPUs (AMD EPYC).", "r²SCAN single point, 2 runs (50 atoms): 9 s (24 k-points) and 23 s (96 k-points) on 16 vCPUs (AMD EPYC).", "r²SCAN single point with band energies, 3 runs (50 atoms, 24 k-points): from 14 s (bands at 30 k-points) to 21 s (bands at 101 k-points) on 16 vCPUs, summing to 52 s.", "r²SCAN+SOC single point with band energies (50 atoms, 24 k-points, with a search for the band edges over many further k-points): 33 s on 16 vCPUs (AMD EPYC).", "Together these used 51 vCPU-minutes.", "Of these, the runs added for a study of the band edges with spin–orbit coupling (methods run: r²SCAN, r²SCAN+SOC) used 31 vCPU-minutes.", "A calculation may also rest on runs that weren't added for it."]}}